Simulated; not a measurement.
{"formula": "Ba3CaZn4", "space_group": "P4/mmm", "property": "electric field gradients and quadrupole couplings", "method": {"name": "r²SCAN", "program": "dft", "known_error": "In our tests on 74 crystals, 83 quadrupole couplings of various elements lay typically 10% from the measured ones, and within 25% four times in five, though small ones can be far off."}, "caution": "Some of these results are doubtful; see the notes after them.", "values": {"sites": null}, "structure": {"cell": {"a": 3.985, "c": 15.78}, "sites": [["Ba", "1a", 0, 0, 0], ["Ba", "2g", 0, 0, 0.2628], ["Ca", "1b", 0, 0, 0.5], ["Zn", "2h", 0.5, 0.5, 0.1295], ["Zn", "2h", 0.5, 0.5, 0.4071]], "relaxed_in": "r²SCAN", "starting_structure": "a calculated one from the Alexandria database"}, "ground_state": {"method": "r²SCAN", "program": "dft", "energy_above_hull_meV_per_atom": 58, "magnetic_order": "none"}, "notes_on_the_results": {"notes": ["The gradients are for atoms at rest. Vzz is the tensor's principal value of largest size, in 10²¹ V/m², and η its asymmetry. C_Q is the size of eQVzz/h, for ⁶⁷Zn, which has spin 5/2 and Q = +122 mb (Stone, IAEA, INDC(NDS)-0833, 2021). A site's number counts its element's sites in the structure's order. None is given as a value, since a gradient at Zn didn't settle.", "The gradient at Zn1 didn't settle, since its Vzz of about −0.07 changes by 0.04 on a coarser mesh of k-points.", "At Zn2, Vzz = −1.21 along c (towards a neighbouring Zn) and η = 0, so ⁶⁷Zn has C_Q = 3.56 MHz and its highest NQR line at 1.07 MHz. A coarser mesh of k-points changes it by 13%.", "Vzz at other sites: Ba1 −2.20, Ba2 −1.93, Ca +2.62.", "At another element's site that isn't called unsure, a coarser mesh of k-points may change the gradient by up to a quarter, or by 0.04 × 10²¹ V/m² where it is small."]}, "run_times": {"this_property": ["r²SCAN single point with electric field gradients (8 atoms, 1,734 k-points): 14 s on 16 vCPUs (AMD EPYC).", "r²SCAN single point with electric field gradients (8 atoms, 768 k-points): 32 s on 4 vCPUs (AMD EPYC).", "Together these used 5.9 vCPU-minutes."]}}